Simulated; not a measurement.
{"formula": "Ca5RhPd4", "space_group": "P4/mmm", "property": "electric field gradients and quadrupole couplings", "method": {"name": "r²SCAN", "program": "our DFT code", "known_error": "In our tests on 74 crystals, 83 quadrupole couplings of various elements lay typically 10% from the measured ones, and within 25% four times in five, though small ones can be far off."}, "notes": ["The gradients are for atoms at rest. Vzz is the tensor's principal value of largest size. A coupling is the size of eQVzz/h, for the isotope's tabulated quadrupole moment Q (Stone, IAEA, INDC(NDS)-0833, 2021). A site's number counts its element's sites in the structure's order."], "caution": "Some of these results are doubtful; see the notes after them.", "values": {"sites": {"Ca1": {"Vzz_1e21_V_per_m2": 0.98, "asymmetry": 0.0, "Vzz_axis": "along c", "isotope": "43Ca", "quadrupole_coupling_size_MHz": 0.967, "highest_NQR_line_MHz": 0.207}, "Ca2": {"Vzz_1e21_V_per_m2": 1.07, "asymmetry": 0.0, "Vzz_axis": "along c", "isotope": "43Ca", "quadrupole_coupling_size_MHz": 1.06, "highest_NQR_line_MHz": 0.226}, "Ca3": {"Vzz_1e21_V_per_m2": 1.22, "asymmetry": 0.0, "Vzz_axis": "along c (towards a neighbouring Ca)", "isotope": "43Ca", "quadrupole_coupling_size_MHz": 1.21, "highest_NQR_line_MHz": 0.259}, "Rh": {"Vzz_1e21_V_per_m2": 0.42, "asymmetry": 0.0}, "Pd1": {"Vzz_1e21_V_per_m2": -2.15, "asymmetry": 0.0, "isotope": "105Pd", "quadrupole_coupling_size_MHz": 34.4, "highest_NQR_line_MHz": 10.3}, "Pd2": {"Vzz_1e21_V_per_m2": -2.94, "asymmetry": 0.0, "isotope": "105Pd", "quadrupole_coupling_size_MHz": 47.0, "highest_NQR_line_MHz": 14.1}}}, "structure": {"cell": {"a": 3.522, "c": 16.951}, "sites": [["Ca", "1a", 0, 0, 0], ["Ca", "2g", 0, 0, 0.2025], ["Ca", "2g", 0, 0, 0.4043], ["Rh", "1d", 0.5, 0.5, 0.5], ["Pd", "2h", 0.5, 0.5, 0.1013], ["Pd", "2h", 0.5, 0.5, 0.3025]], "relaxed_in": "r²SCAN", "starting_structure": "a calculated one from the Alexandria database"}, "ground_state": {"method": "r²SCAN", "program": "our DFT code", "energy_above_hull_meV_per_atom": 40, "magnetic_order": "none"}, "notes_on_the_results": {"notes": ["The gradient at Pd1 and Pd2 is what is left of large parts that cancel. In our repeats of gradients over 0.3 × 10²¹ V/m² that passed our other checks, our DFT code's and VASP's sizes differed by over a quarter at 3 of 36 sites of Pd and 12 of 55 of Pt.", "At Rh, Pd1 and Pd2, a coarser mesh of k-points may change the gradient by up to a quarter, or by 0.04 × 10²¹ V/m² where it is small."]}, "run_times": {"this_property": ["Our DFT code, r²SCAN single point with electric field gradients, 2 runs (10 atoms): 10 s (900 k-points) and 17 s (1,944 k-points) on 16 vCPUs (AMD EPYC)."]}}